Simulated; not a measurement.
{"material": "amorphous Lu₀.₇Si₀.₃O₁.₆₅ on InGaAs₂", "family": "amorphous insulators on silicon, germanium and other cubic channels", "design": {"channel": "InGaAs2", "host": "Lu", "guest": "Si", "share": 0.3, "nitrogen": 0}, "what": "one periodic stack of amorphous Lu₀.₇Si₀.₃O₁.₆₅ and InGaAs₂(001), with two interfaces", "formula": "Ga24In24Lu38As40O101Si16", "method": "A stack is periodic, with two abrupt interfaces on InGaAs₂(001), and has no native oxide, interlayer, hydrogen or fixed charge. Both of the channel's faces end in Ga and In. The insulator has just enough extra anions to take the electrons of the faces' cut bonds. The channel is an unstrained, ordered cell of eight atoms, and not a random alloy. The insulator was melted and quenched between the faces by the learned potential PET-MAD, with every mass set to 25 u, under restraints that keep the channel whole, its back bonds free of anions, the anions apart and the film unpolarised. Then r²SCAN relaxed it for up to about eight steps at one k-point, with the channel's inner planes held, and lined up the two sides by the potentials at their atoms. The insulator's edges are medians over 6 cells of the glass alone, which PET-MAD quenched and r²SCAN relaxed. They are from PBE0 with 1/ε∞ of exact exchange, in one snapshot of PET-MAD's zero-point and 300 K vibrations. The channel's edges are HSE06's at r²SCAN's lattice, with the valence edge raised as spin–orbit coupling raises r²SCAN's. The code is our DFT code, but for the channel's lattice and spin–orbit shift and the glass's ε∞, which are VASP's.", "check_against_measurements": {"summary": "This method failed its check, against internal photoemission from one group on 12 channels and photoemission from seven groups on silicon. Between channels, a change in the insulator's conduction edge over the channel's valence edge was 0.68 eV off (root mean square), where 0.5 was allowed and predicting no change gives 0.70. A change of insulator was 0.69 eV off for electrons, against 0.64, and 0.87 for holes, against 0.92. Without silica, both were about twice as far off as predicting no change. Against internal photoemission, the conduction edges of insulators other than silica lay 0.5 eV too low on silicon, on average, and 0.5 eV too high on germanium. Barriers for holes were 0.7 eV too high on average, and Al₂O₃'s and HfO₂'s on silicon 0.9 to 2.3 eV too high. Nine of the alloy channels weren't compared, SiGe among them. The channel's gap, which the barrier for electrons subtracts, is unchecked, as are the density, the permittivity and the bonds.", "properties": {}}, "caveats": ["The potential feels no long-range field, and it sets where the ions near the interface end up, and so the interface's dipole. Melting eight pairs again in r²SCAN moved their mean barriers by up to 0.7 eV, and the standard errors leave that out.", "A stack has a gap if r²SCAN gives it over 0.3 eV at its one k-point. The others are averaged in, and the mean is unsound if they are the majority.", "By our own rule, a cell is partly crystallised if its cations' strongest Bragg peak is over half a perfect crystal's. Glassy ones have 0.15 to 0.4 of it, and some lie between.", "The hybrid's gaps of these glasses can miss those of real films by about 2 eV either way. Silica's is 9.9 eV against a measured 8.9 (Afanas'ev and Stesmans, 2000)."], "this_stack": {"electron_barrier_ev": 3.34, "hole_barrier_ev": 2.73, "r2scan_gap_at_one_k_point_ev": 1.25}, "mean_of_all_stacks": {"electron_barrier_ev": 3.124, "hole_barrier_ev": 2.944, "percent_with_a_gap": 100.0}, "partly_crystallised": false, "strongest_bragg_peak_of_the_cations": 0.175, "mean_atom_of_the_channel_faces": {"bonds_to_insulator_anions": 2.25, "bonds_to_insulator_cations": 0.125, "bonds_along_the_face": 0.0, "share_with_under_four_bonds": 0.0}, "largest_force_left_ev_angstrom": 0.119, "quench_ps": 13.8, "structure_from_learned_potential": {"lattice_angstrom": [[11.782, 0.0, 0.0], [0.0, 11.782, 0.0], [0.0, 0.0, 31.368]], "sites_fractional": [["Ga", 0.9761, 0.986, 0.4794], ["In", 0.2191, 0.2043, 0.478], ["Ga", 0.0086, 0.4763, 0.4667], ["In", 0.2769, 0.7874, 0.4761], ["Ga", 0.4922, 0.9811, 0.4625], ["In", 0.7834, 0.2943, 0.4649], ["Ga", 0.5181, 0.4982, 0.4707], ["In", 0.751, 0.7862, 0.4746], ["As", 0.1271, 0.3574, 0.4215], ["As", 0.3818, 0.1278, 0.4244], ["As", 0.1076, 0.8731, 0.4284], ["As", 0.389, 0.6317, 0.4303], ["As", 0.619, 0.3801, 0.4192], ["As", 0.8895, 0.1306, 0.4231], ["As", 0.6147, 0.869, 0.4174], ["As", 0.8895, 0.6325, 0.4263], ["Ga", 0.0002, 0.2493, 0.3745], ["In", 0.2461, 0.9995, 0.3773], ["Ga", 0.9998, 0.7475, 0.376], ["In", 0.2538, 0.501, 0.378], ["Ga", 0.4982, 0.2491, 0.3753], ["In", 0.7547, 0.0077, 0.3761], ["Ga", 0.4965, 0.7446, 0.3745], ["In", 0.758, 0.5106, 0.3755], ["As", 0.1151, 0.125, 0.3286], ["As", 0.385, 0.375, 0.3286], ["As", 0.1151, 0.625, 0.3286], ["As", 0.385, 0.875, 0.3286], ["As", 0.6151, 0.125, 0.3286], ["As", 0.885, 0.375, 0.3286], ["As", 0.6151, 0.625, 0.3286], ["As", 0.885, 0.875, 0.3286], ["Ga", 0.0, 0.0, 0.2817], ["In", 0.25, 0.25, 0.2817], ["Ga", 0.0, 0.5, 0.2817], ["In", 0.25, 0.75, 0.2817], ["Ga", 0.5, 0.0, 0.2817], ["In", 0.75, 0.25, 0.2817], ["Ga", 0.5, 0.5, 0.2817], ["In", 0.75, 0.75, 0.2817], ["As", 0.1151, 0.375, 0.2347], ["As", 0.385, 0.125, 0.2347], ["As", 0.1151, 0.875, 0.2347], ["As", 0.385, 0.625, 0.2347], ["As", 0.6151, 0.375, 0.2347], ["As", 0.885, 0.125, 0.2347], ["As", 0.6151, 0.875, 0.2347], ["As", 0.885, 0.625, 0.2347], ["Ga", 0.0, 0.25, 0.1878], ["In", 0.25, 0.0, 0.1878], ["Ga", 0.0, 0.75, 0.1878], ["In", 0.25, 0.5, 0.1878], ["Ga", 0.5, 0.25, 0.1878], ["In", 0.75, 0.0, 0.1878], ["Ga", 0.5, 0.75, 0.1878], ["In", 0.75, 0.5, 0.1878], ["As", 0.1151, 0.125, 0.1408], ["As", 0.385, 0.375, 0.1408], ["As", 0.1151, 0.625, 0.1408], ["As", 0.385, 0.875, 0.1408], ["As", 0.6151, 0.125, 0.1408], ["As", 0.885, 0.375, 0.1408], ["As", 0.6151, 0.625, 0.1408], ["As", 0.885, 0.875, 0.1408], ["Ga", 0.9976, 0.0046, 0.0945], ["In", 0.2492, 0.2551, 0.094], ["Ga", 0.9995, 0.4969, 0.0929], ["In", 0.2454, 0.7563, 0.0949], ["Ga", 0.5067, 0.9931, 0.0976], ["In", 0.7598, 0.24, 0.0921], ["Ga", 0.501, 0.4989, 0.0951], ["In", 0.7569, 0.7395, 0.0933], ["As", 0.1185, 0.3765, 0.0425], ["As", 0.388, 0.1154, 0.054], ["As", 0.1095, 0.885, 0.048], ["As", 0.3827, 0.6261, 0.0518], ["As", 0.6167, 0.3685, 0.0477], ["As", 0.8848, 0.106, 0.0411], ["As", 0.6224, 0.8724, 0.0495], ["As", 0.8881, 0.6181, 0.042], ["Ga", 0.9911, 0.2489, 0.0], ["In", 0.2602, 0.9986, 0.0043], ["Ga", 0.0054, 0.7592, 0.9987], ["In", 0.2119, 0.5547, 0.005], ["Ga", 0.5361, 0.1967, 0.0129], ["In", 0.7552, 0.9536, 0.99], ["Ga", 0.4775, 0.7755, 0.0102], ["In", 0.7691, 0.4615, 0.999], ["O", 0.3032, 0.2678, 0.7376], ["O", 0.328, 0.8076, 0.6664], ["O", 0.9243, 0.369, 0.4976], ["O", 0.5232, 0.8994, 0.7136], ["Lu", 0.3377, 0.4509, 0.7515], ["Si", 0.1182, 0.2844, 0.846], ["O", 0.0496, 0.5852, 0.834], ["O", 0.7493, 0.958, 0.5863], ["O", 0.5575, 0.6221, 0.6581], ["O", 0.6641, 0.5585, 0.7433], ["O", 0.7168, 0.4054, 0.9279], ["O", 0.1105, 0.9077, 0.7094], ["Lu", 0.911, 0.3524, 0.9074], ["O", 0.6477, 0.088, 0.8818], ["O", 0.3749, 0.9674, 0.802], ["O", 0.8088, 0.4559, 0.6838], ["O", 0.469, 0.2048, 0.5781], ["O", 0.9286, 0.1718, 0.7351], ["Lu", 0.2058, 0.7144, 0.7051], ["O", 0.8336, 0.658, 0.5177], ["O", 0.8253, 0.1937, 0.9016], ["Lu", 0.3588, 0.2361, 0.9138], ["O", 0.9383, 0.7653, 0.655], ["O", 0.5143, 0.7316, 0.9543], ["Lu", 0.2092, 0.9389, 0.7653], ["O", 0.6924, 0.2419, 0.5176], ["Lu", 0.0109, 0.2611, 0.547], ["O", 0.6564, 0.6975, 0.887], ["O", 0.9285, 0.3447, 0.6029], ["O", 0.1131, 0.888, 0.8206], ["Lu", 0.3216, 0.7583, 0.9322], ["Lu", 0.5421, 0.2413, 0.6433], ["O", 0.0378, 0.2026, 0.9441], ["O", 0.2726, 0.4364, 0.5945], ["Lu", 0.9286, 0.8577, 0.7133], ["O", 0.7482, 0.059, 0.7141], ["Lu", 0.5641, 0.72, 0.5986], ["Si", 0.6181, 0.4297, 0.7372], ["O", 0.3519, 0.2577, 0.6529], ["O", 0.6695, 0.829, 0.6467], ["O", 0.5783, 0.3849, 0.6908], ["O", 0.6679, 0.9558, 0.8007], ["Si", 0.7103, 0.6162, 0.5355], ["O", 0.6451, 0.51, 0.5111], ["Lu", 0.0225, 0.7125, 0.5224], ["O", 0.9295, 0.0137, 0.6695], ["Si", 0.585, 0.7889, 0.9146], ["Lu", 0.6779, 0.6466, 0.8166], ["O", 0.278, 0.7737, 0.7615], ["O", 0.1831, 0.1083, 0.7801], ["O", 0.1809, 0.1908, 0.878], ["Lu", 0.6507, 0.2131, 0.9311], ["Lu", 0.7377, 0.0675, 0.5294], ["O", 0.0968, 0.2299, 0.6815], ["Lu", 0.3865, 0.5264, 0.6364], ["O", 0.888, 0.8264, 0.9688], ["O", 0.7002, 0.3035, 0.6064], ["O", 0.7996, 0.7919, 0.8342], ["O", 0.5211, 0.5116, 0.9196], ["Si", 0.8606, 0.1139, 0.6955], ["Lu", 0.2602, 0.486, 0.5322], ["O", 0.1035, 0.5563, 0.5045], ["O", 0.9933, 0.8987, 0.534], ["O", 0.757, 0.1999, 0.8219], ["Lu", 0.9715, 0.3731, 0.672], ["Lu", 0.5665, 0.3448, 0.5491], ["O", 0.3073, 0.9756, 0.6001], ["O", 0.4265, 0.425, 0.5108], ["Si", 0.9192, 0.5391, 0.8422], ["O", 0.7071, 0.3444, 0.7607], ["O", 0.5742, 0.0318, 0.5092], ["O", 0.0203, 0.7073, 0.7414], ["Lu", 0.2092, 0.5098, 0.8492], ["O", 0.5176, 0.4174, 0.61], ["O", 0.8572, 0.5968, 0.8002], ["O", 0.2194, 0.3377, 0.8155], ["O", 0.9991, 0.8023, 0.8792], ["O", 0.6585, 0.1166, 0.9879], ["O", 0.4776, 0.1477, 0.7031], ["Lu", 0.28, 0.2516, 0.5869], ["O", 0.5059, 0.4115, 0.7692], ["Si", 0.6442, 0.9433, 0.6196], ["Lu", 0.4177, 0.9576, 0.6631], ["O", 0.8408, 0.0031, 0.8517], ["O", 0.8414, 0.214, 0.6591], ["Si", 0.1047, 0.8882, 0.8727], ["Lu", 0.9203, 0.8772, 0.6006], ["O", 0.0739, 0.0058, 0.8994], ["Lu", 0.8752, 0.5828, 0.7271], ["Lu", 0.4343, 0.029, 0.5531], ["Lu", 0.1059, 0.2423, 0.748], ["O", 0.7839, 0.7412, 0.7255], ["O", 0.3565, 0.8598, 0.987], ["O", 0.1518, 0.6844, 0.6379], ["O", 0.8781, 0.5845, 0.8887], ["Lu", 0.115, 0.0512, 0.6595], ["O", 0.2247, 0.8449, 0.8901], ["O", 0.4836, 0.8461, 0.8855], ["O", 0.0597, 0.1106, 0.505], ["O", 0.6346, 0.7321, 0.5292], ["O", 0.8192, 0.9509, 0.4869], ["O", 0.0895, 0.9213, 0.6113], ["O", 0.5226, 0.9017, 0.5963], ["Lu", 0.609, 0.7363, 0.7119], ["O", 0.8822, 0.4072, 0.8411], ["O", 0.6453, 0.4829, 0.8464], ["O", 0.3919, 0.6638, 0.5913], ["O", 0.7045, 0.591, 0.5863], ["O", 0.6862, 0.8732, 0.9325], ["O", 0.2395, 0.1045, 0.9489], ["O", 0.5981, 0.0604, 0.6401], ["O", 0.3041, 0.5669, 0.7988], ["Lu", 0.8733, 0.302, 0.7824], ["Lu", 0.9864, 0.7543, 0.8063], ["O", 0.1961, 0.7755, 0.5359], ["Lu", 0.8362, 0.7631, 0.9043], ["O", 0.9805, 0.6883, 0.5855], ["O", 0.5395, 0.7216, 0.7865], ["O", 0.9974, 0.5518, 0.6635], ["Lu", 0.151, 0.0063, 0.5554], ["O", 0.8977, 0.3586, 0.976], ["O", 0.5579, 0.3149, 0.8827], ["O", 0.2875, 0.1208, 0.5322], ["Si", 0.6152, 0.4401, 0.8935], ["Si", 0.7963, 0.9191, 0.8129], ["Si", 0.3458, 0.1894, 0.6977], ["O", 0.326, 0.5738, 0.9546], ["O", 0.2821, 0.0659, 0.6936], ["O", 0.483, 0.2405, 0.9602], ["O", 0.1212, 0.1559, 0.594], ["O", 0.3258, 0.4117, 0.8955], ["O", 0.8617, 0.1574, 0.5725], ["O", 0.4057, 0.1279, 0.8677], ["O", 0.1317, 0.6903, 0.9747], ["Si", 0.3869, 0.5261, 0.9124], ["Lu", 0.2612, 0.7916, 0.6026], ["O", 0.385, 0.9119, 0.4984], ["O", 0.0814, 0.3827, 0.8798], ["O", 0.8968, 0.9098, 0.7784], ["Lu", 0.6007, 0.2986, 0.8144], ["Lu", 0.3797, 0.7363, 0.8121], ["Si", 0.7734, 0.1184, 0.8624], ["Lu", 0.3394, 0.1514, 0.8049], ["Si", 0.8276, 0.2508, 0.6082], ["Lu", 0.5159, 0.9949, 0.8451], ["O", 0.9902, 0.3999, 0.7422], ["O", 0.3504, 0.6273, 0.8784], ["O", 0.3059, 0.5496, 0.6986], ["O", 0.0191, 0.2355, 0.8173], ["Lu", 0.5928, 0.0413, 0.7428], ["O", 0.5209, 0.1503, 0.7933], ["Si", 0.1261, 0.1197, 0.9192], ["Lu", 0.6743, 0.4834, 0.6414], ["Si", 0.0164, 0.6632, 0.635], ["O", 0.1817, 0.3243, 0.5295]]}, "structure_after_r2scan": {"lattice_angstrom": [[11.782, 0.0, 0.0], [0.0, 11.782, 0.0], [0.0, 0.0, 31.368]], "sites_fractional": [["Ga", 0.9883, 0.988, 0.4802], ["In", 0.2254, 0.2157, 0.4789], ["Ga", 0.0086, 0.4746, 0.4618], ["In", 0.282, 0.784, 0.475], ["Ga", 0.4901, 0.9844, 0.4628], ["In", 0.7802, 0.2994, 0.4647], ["Ga", 0.5216, 0.499, 0.4691], ["In", 0.7573, 0.7876, 0.4745], ["As", 0.1278, 0.3536, 0.4187], ["As", 0.3829, 0.1325, 0.4243], ["As", 0.1124, 0.8724, 0.4274], ["As", 0.3943, 0.6322, 0.4279], ["As", 0.6173, 0.3773, 0.4172], ["As", 0.8869, 0.1288, 0.4248], ["As", 0.6159, 0.871, 0.4187], ["As", 0.89, 0.6348, 0.4244], ["Ga", 0.9976, 0.2456, 0.3747], ["In", 0.2485, 0.0013, 0.3782], ["Ga", 0.0027, 0.75, 0.3757], ["In", 0.2546, 0.5019, 0.3784], ["Ga", 0.4976, 0.2478, 0.3746], ["In", 0.7539, 0.0071, 0.3767], ["Ga", 0.5, 0.747, 0.3745], ["In", 0.7567, 0.5101, 0.3756], ["As", 0.1151, 0.125, 0.3286], ["As", 0.385, 0.375, 0.3286], ["As", 0.1151, 0.625, 0.3286], ["As", 0.385, 0.875, 0.3286], ["As", 0.6151, 0.125, 0.3286], ["As", 0.885, 0.375, 0.3286], ["As", 0.6151, 0.625, 0.3286], ["As", 0.885, 0.875, 0.3286], ["Ga", 0.0, 0.0, 0.2817], ["In", 0.25, 0.25, 0.2817], ["Ga", 0.0, 0.5, 0.2817], ["In", 0.25, 0.75, 0.2817], ["Ga", 0.5, 0.0, 0.2817], ["In", 0.75, 0.25, 0.2817], ["Ga", 0.5, 0.5, 0.2817], ["In", 0.75, 0.75, 0.2817], ["As", 0.1151, 0.375, 0.2347], ["As", 0.385, 0.125, 0.2347], ["As", 0.1151, 0.875, 0.2347], ["As", 0.385, 0.625, 0.2347], ["As", 0.6151, 0.375, 0.2347], ["As", 0.885, 0.125, 0.2347], ["As", 0.6151, 0.875, 0.2347], ["As", 0.885, 0.625, 0.2347], ["Ga", 0.0, 0.25, 0.1878], ["In", 0.25, 0.0, 0.1878], ["Ga", 0.0, 0.75, 0.1878], ["In", 0.25, 0.5, 0.1878], ["Ga", 0.5, 0.25, 0.1878], ["In", 0.75, 0.0, 0.1878], ["Ga", 0.5, 0.75, 0.1878], ["In", 0.75, 0.5, 0.1878], ["As", 0.1151, 0.125, 0.1408], ["As", 0.385, 0.375, 0.1408], ["As", 0.1151, 0.625, 0.1408], ["As", 0.385, 0.875, 0.1408], ["As", 0.6151, 0.125, 0.1408], ["As", 0.885, 0.375, 0.1408], ["As", 0.6151, 0.625, 0.1408], ["As", 0.885, 0.875, 0.1408], ["Ga", 0.9938, 0.0074, 0.0939], ["In", 0.2471, 0.2562, 0.0944], ["Ga", 0.9957, 0.4986, 0.093], ["In", 0.2439, 0.7593, 0.0943], ["Ga", 0.5039, 0.9946, 0.097], ["In", 0.7556, 0.2445, 0.0915], ["Ga", 0.4982, 0.501, 0.0947], ["In", 0.7531, 0.7433, 0.0929], ["As", 0.11, 0.3729, 0.0439], ["As", 0.3834, 0.1167, 0.0538], ["As", 0.1055, 0.8879, 0.0473], ["As", 0.381, 0.629, 0.0507], ["As", 0.611, 0.371, 0.0467], ["As", 0.8767, 0.1071, 0.0404], ["As", 0.6147, 0.8724, 0.0481], ["As", 0.8825, 0.6192, 0.0419], ["Ga", 0.9807, 0.2521, 0.9994], ["In", 0.2521, 0.0074, 0.0026], ["Ga", 0.9962, 0.7617, 0.9994], ["In", 0.2047, 0.5488, 0.009], ["Ga", 0.5291, 0.1994, 0.0117], ["In", 0.7437, 0.9569, 0.9884], ["Ga", 0.4686, 0.7808, 0.0064], ["In", 0.7586, 0.4686, 0.9968], ["O", 0.2949, 0.2762, 0.7366], ["O", 0.3445, 0.7958, 0.6622], ["O", 0.9235, 0.3719, 0.4938], ["O", 0.5251, 0.9153, 0.7121], ["Lu", 0.3247, 0.4605, 0.7545], ["Si", 0.1122, 0.3001, 0.8458], ["O", 0.0402, 0.599, 0.8354], ["O", 0.7396, 0.9683, 0.586], ["O", 0.5594, 0.6197, 0.6565], ["O", 0.6572, 0.57, 0.7421], ["O", 0.7099, 0.4173, 0.9278], ["O", 0.1077, 0.9218, 0.7055], ["Lu", 0.9091, 0.3601, 0.9082], ["O", 0.6427, 0.0985, 0.8804], ["O", 0.3618, 0.975, 0.8015], ["O", 0.8155, 0.4672, 0.6823], ["O", 0.4703, 0.2132, 0.5776], ["O", 0.904, 0.1964, 0.7372], ["Lu", 0.2108, 0.7178, 0.7017], ["O", 0.8439, 0.6514, 0.5157], ["O", 0.8201, 0.2046, 0.9005], ["Lu", 0.3545, 0.245, 0.9119], ["O", 0.928, 0.7854, 0.6473], ["O", 0.488, 0.7454, 0.9485], ["Lu", 0.1898, 0.9432, 0.7659], ["O", 0.689, 0.247, 0.5165], ["Lu", 0.0206, 0.2779, 0.5445], ["O", 0.6464, 0.7002, 0.8865], ["O", 0.9304, 0.365, 0.5976], ["O", 0.1105, 0.8874, 0.8235], ["Lu", 0.2803, 0.7479, 0.9402], ["Lu", 0.5478, 0.2403, 0.6441], ["O", 0.031, 0.2146, 0.9429], ["O", 0.266, 0.4506, 0.5955], ["Lu", 0.9271, 0.8647, 0.7097], ["O", 0.7054, 0.1386, 0.6971], ["Lu", 0.5662, 0.7055, 0.5946], ["Si", 0.6084, 0.4422, 0.7374], ["O", 0.3558, 0.2898, 0.653], ["O", 0.6497, 0.8284, 0.6427], ["O", 0.5766, 0.3927, 0.6908], ["O", 0.6653, 0.9764, 0.7958], ["Si", 0.7202, 0.6066, 0.5318], ["O", 0.6573, 0.5031, 0.5053], ["Lu", 0.0318, 0.7016, 0.519], ["O", 0.9057, 0.0311, 0.6817], ["Si", 0.5699, 0.7958, 0.9104], ["Lu", 0.6676, 0.6568, 0.8157], ["O", 0.2831, 0.793, 0.7551], ["O", 0.1716, 0.1155, 0.7759], ["O", 0.1749, 0.2038, 0.8768], ["Lu", 0.6456, 0.2221, 0.9306], ["Lu", 0.7383, 0.0757, 0.5287], ["O", 0.0909, 0.2517, 0.6835], ["Lu", 0.3922, 0.5136, 0.6395], ["O", 0.8782, 0.8289, 0.9691], ["O", 0.7052, 0.3025, 0.607], ["O", 0.7848, 0.8068, 0.8328], ["O", 0.5121, 0.5215, 0.9198], ["Si", 0.8414, 0.1464, 0.6952], ["Lu", 0.2683, 0.5176, 0.5346], ["O", 0.1052, 0.5486, 0.4983], ["O", 0.0326, 0.89, 0.5287], ["O", 0.7473, 0.2166, 0.8214], ["Lu", 0.9784, 0.3944, 0.6687], ["Lu", 0.5676, 0.3507, 0.5492], ["O", 0.3013, 0.9617, 0.5952], ["O", 0.4307, 0.4406, 0.5119], ["Si", 0.9108, 0.5522, 0.8443], ["O", 0.6971, 0.3606, 0.7624], ["O", 0.5737, 0.0372, 0.5083], ["O", 0.0183, 0.7199, 0.7421], ["Lu", 0.2025, 0.5274, 0.8494], ["O", 0.5233, 0.4154, 0.6101], ["O", 0.8484, 0.6075, 0.8014], ["O", 0.2103, 0.3526, 0.8133], ["O", 0.9803, 0.8174, 0.8793], ["O", 0.6512, 0.1194, 0.9864], ["O", 0.4635, 0.1527, 0.7001], ["Lu", 0.2852, 0.2709, 0.5853], ["O", 0.495, 0.4248, 0.7686], ["Si", 0.6237, 0.9346, 0.6119], ["Lu", 0.4029, 0.9627, 0.6659], ["O", 0.8357, 0.0186, 0.8483], ["O", 0.871, 0.2306, 0.6542], ["Si", 0.0906, 0.8971, 0.8752], ["Lu", 0.9119, 0.8798, 0.5881], ["O", 0.0616, 0.0216, 0.897], ["Lu", 0.8745, 0.5922, 0.7271], ["Lu", 0.4371, 0.0361, 0.555], ["Lu", 0.0945, 0.2591, 0.7493], ["O", 0.7812, 0.7499, 0.7208], ["O", 0.3401, 0.8613, 0.989], ["O", 0.1468, 0.7215, 0.6348], ["O", 0.8704, 0.5972, 0.8907], ["Lu", 0.0882, 0.075, 0.6615], ["O", 0.2021, 0.8535, 0.899], ["O", 0.4883, 0.8548, 0.8746], ["O", 0.0645, 0.1192, 0.5041], ["O", 0.6435, 0.7217, 0.525], ["O", 0.8342, 0.9434, 0.4962], ["O", 0.0432, 0.9727, 0.6088], ["O", 0.5246, 0.8797, 0.5806], ["Lu", 0.6043, 0.7445, 0.7087], ["O", 0.8755, 0.4204, 0.8437], ["O", 0.6342, 0.4921, 0.8458], ["O", 0.3992, 0.641, 0.5875], ["O", 0.7064, 0.5779, 0.5821], ["O", 0.6711, 0.8766, 0.9317], ["O", 0.2319, 0.1136, 0.9473], ["O", 0.5519, 0.0451, 0.6286], ["O", 0.2965, 0.5882, 0.7992], ["Lu", 0.8635, 0.3256, 0.7834], ["Lu", 0.9739, 0.7644, 0.8061], ["O", 0.2204, 0.7153, 0.5332], ["Lu", 0.8211, 0.7703, 0.9047], ["O", 0.9833, 0.6894, 0.5817], ["O", 0.5351, 0.7343, 0.7827], ["O", 0.0048, 0.5767, 0.6635], ["Lu", 0.1519, 0.0258, 0.5588], ["O", 0.8892, 0.3644, 0.9768], ["O", 0.5511, 0.3245, 0.8835], ["O", 0.2926, 0.1308, 0.5324], ["Si", 0.607, 0.451, 0.8936], ["Si", 0.7895, 0.9327, 0.8105], ["Si", 0.3359, 0.2073, 0.6939], ["O", 0.3142, 0.5597, 0.9576], ["O", 0.2688, 0.0892, 0.6827], ["O", 0.4758, 0.2439, 0.9595], ["O", 0.1282, 0.1824, 0.594], ["O", 0.3226, 0.4185, 0.8918], ["O", 0.868, 0.1706, 0.5684], ["O", 0.4008, 0.142, 0.8641], ["O", 0.1242, 0.6866, 0.9764], ["Si", 0.3768, 0.5308, 0.9135], ["Lu", 0.2843, 0.7792, 0.5976], ["O", 0.3792, 0.9162, 0.4968], ["O", 0.0779, 0.3972, 0.8802], ["O", 0.8894, 0.9187, 0.7757], ["Lu", 0.5881, 0.3092, 0.8145], ["Lu", 0.3781, 0.761, 0.8087], ["Si", 0.7677, 0.132, 0.8608], ["Lu", 0.3286, 0.1575, 0.8014], ["Si", 0.8375, 0.2637, 0.6048], ["Lu", 0.5127, 0.0108, 0.841], ["O", 0.9852, 0.4199, 0.7423], ["O", 0.3311, 0.637, 0.8837], ["O", 0.3, 0.5531, 0.6996], ["O", 0.0118, 0.2511, 0.8175], ["Lu", 0.5892, 0.0623, 0.7391], ["O", 0.5104, 0.1614, 0.7898], ["Si", 0.119, 0.1318, 0.9177], ["Lu", 0.6781, 0.4845, 0.6414], ["Si", 0.0144, 0.6844, 0.6323], ["O", 0.1914, 0.3402, 0.5272]]}, "definitions": "The barrier for holes is the channel's valence edge less the insulator's, and that for electrons is the insulator's conduction edge less the channel's. By our own rule, the glass's valence edge passes over one filled level for every 20 anions, which in oxides usually puts it 0.2 to 0.7 eV under the highest, and with nitrogen can put it further. Its conduction edge passes over up to as many empty levels that are spread over fewer than ten atoms.", "run_times": ["r²SCAN and HSE06 on the channel's crystal in our DFT code (8 atoms): 279 s on 16 vCPUs (AMD EPYC).", "melt, quench and vibrations of the glass with PET-MAD, 6 runs (106 atoms): 915 to 2,769 s each on 4 vCPUs (AMD EPYC, Intel Xeon).", "r²SCAN relaxation of the glass in our DFT code, 6 runs (106 atoms): 252 to 762 s each on 16 vCPUs (AMD EPYC, Intel Xeon).", "levels of the glass in our DFT code, once with HSE06 and twice with dielectric-dependent PBE0, 6 runs (106 atoms): 599 to 794 s each on 16 vCPUs (Intel Xeon).", "melt and quench of the insulator on the channel with PET-MAD, 10 runs (243 atoms): 1,129 to 1,795 s each on 16 vCPUs (AMD EPYC).", "r²SCAN relaxation of the stack in our DFT code, 10 runs (243 atoms): 319 to 758 s each on 16 vCPUs (AMD EPYC, Intel Xeon)."]}